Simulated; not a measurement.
{"formula": "LaY3Al2", "space_group": "Pmc2_1", "property": "plasma frequency and Fermi velocity", "method": {"name": "r²SCAN", "program": "The DFT code and BoltzTraP2 26.3.1", "known_error": "In our tests on 28 metals, its plasma frequencies missed the measured ones by 13% in the median and were mostly too high, most of all in the magnets Fe and FeSn, at 1.7 and 2.6 times the measured."}, "notes": ["BoltzTraP2 interpolated the bands from 768 irreducible k-points. The sums over the Fermi surface are at 300 K, without spin–orbit coupling. The plasma frequency is Drude's, unscreened. All electrons are taken to have one mean free path λ, which isn't calculated. Correlations that make electrons heavier are left out."], "values": {"plasma_frequency_eV": 1.85, "rms_fermi_velocity_1e5_m_per_s": 2.1, "resistivity_times_mean_free_path_1e-16_ohm_m2": 31.6, "lowest_plasma_frequency_eV": 1.69, "highest_plasma_frequency_eV": 2.06, "resistivity_times_mean_free_path_along_best_axis_1e-16_ohm_m2": 28.1, "resistivity_times_mean_free_path_along_worst_axis_1e-16_ohm_m2": 34.1}, "structure": {"cell": {"a": 5.169, "b": 9.753, "c": 6.607}, "sites": [["La", "2a", 0, 0.0437, 0], ["Y", "2a", 0, 0.3261, 0.3565], ["Y", "2b", 0.5, 0.1861, 0.7223], ["Y", "2b", 0.5, 0.4524, 0.0722], ["Al", "2a", 0, 0.3609, 0.8303], ["Al", "2b", 0.5, 0.1482, 0.2527]], "relaxed_in": "r²SCAN", "starting_structure": "a calculated one from the Alexandria database"}, "ground_state": {"method": "r²SCAN", "program": "dft", "energy_above_hull_meV_per_atom": 26, "magnetic_order": "none"}, "notes_on_the_results": {"notes": ["The plasma frequency is 2.06 eV along b, 1.78 along c and 1.69 along a, with a root mean square of 1.85. On their own k-mesh, these sums have 0.83 states per eV and atom at the Fermi level.", "The resistivity times λ is 28.1 × 10⁻¹⁶ Ω m² along b, 33.1 along c and 34.1 along a, with a harmonic mean of 31.6."]}, "run_times": {"this_property": ["r²SCAN single point with band energies, 7 runs (12 atoms, 140 k-points): from 13 s (bands at 54 k-points) to 43 s (bands at 768 k-points) on 16 vCPUs (AMD EPYC), summing to 3.5 min.", "BoltzTraP2, band interpolation and Boltzmann transport, 4 runs (12 atoms): from 2 s (8 bands, 54 irreducible k-points) to 4 s (10 bands, 768 irreducible k-points) on 4 vCPUs (AMD EPYC), summing to 11 s.", "Together these used 56 vCPU-minutes."]}}